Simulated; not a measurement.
{"formula": "Ir2ZnB2", "space_group": "I4/mmm", "property": "optical response and colour of a metal", "method": {"name": "r²SCAN", "program": "dft", "known_error": "In our tests on 21 metals, its reflectance near 633 nm missed the measured one by 4 percentage points in the median, but by 19 to 28 in copper, TiN and AuAl₂, and in an earlier test by 38 in VN."}, "notes": ["The spectrum is that of independent particles, without local fields or spin–orbit coupling. The free electrons' damping isn't calculated, but taken as 0.1 eV. The transitions between bands are smeared by 0.1 eV, and their lifetimes, which would smooth peaks and dips, are left out.", "A reflectance is a flat surface's at normal incidence, and the colour is that of its mirror reflection in daylight. They and ε are means over polarisations. The film is free-standing and has that mean ε, and the sunlight is AM1.5G. The sphere is far smaller than the wavelength, and a value for a range is a mean over photon energy. The dip is the lowest clear local minimum from 390 to 750 nm, and its place is only rough.", "The lowest plasmon is taken as the first energy at which ε₁ rises through zero with an ε₂ under 2, or under 5 if that zero is sharp. The strongest peak of energy loss can lie far higher. Over 8 eV ε₁ often grazes zero, so the plasmon can be many eV wide, and another zero could have counted. Its energy hasn't been tested against measurement."], "structure": {"cell": {"a": 2.967, "c": 12.608}, "sites": [["Ir", "4e", 0, 0, 0.3729], ["Zn", "2a", 0, 0, 0], ["B", "4d", 0, 0.5, 0.25]], "relaxed_in": "r²SCAN", "starting_structure": "a measured one from the Crystallography Open Database"}, "values": {"unscreened_plasma_energy_of_free_electrons_eV": 2.96, "least_unscreened_plasma_energy_over_polarisations_eV": 1.16, "polarisation_of_plasmon_and_onset": "across c", "lowest_plasmon_eV": 23.2, "interband_onset_eV": null, "reflectance_percent": {"450 nm": 43, "550 nm": 38, "633 nm": 43, "650 nm": 44}, "permittivity_at_633_nm": {"ε1": 9.7, "ε2": 11}, "dip_in_reflectance": {"wavelength_nm": 530, "reflectance_percent": 38}, "interband_ε2": {"0.5 eV": 33, "0.75 eV": 26, "1 eV": 18, "1.25 eV": 15, "1.5 eV": 11, "2 eV": 10, "3 eV": 16, "5 eV": 9.4}, "colour_CIELAB": {"L*": 69, "a*": 5, "b*": -3, "C*": 6}, "sunlight_absorbed_by_an_opaque_piece_percent": 52, "daylight_through_a_10_nm_film_percent": 36, "width_of_hyperbolic_range_eV": 0.0, "absorption_of_a_small_sphere_in_water_um2_per_um3": {"400 to 700 nm": 9.9, "700 to 1350 nm": 5.7}, "mean_interband_ε2_from_800_to_2500_nm": 19}, "ground_state": {"method": "r²SCAN", "program": "dft", "energy_above_hull_meV_per_atom": 0, "magnetic_order": "none"}, "notes_on_the_results": {"notes": ["The free electrons' plasma energy is 2.96 eV (3.5 across c and 1.2 along c). The plasmon is given for light polarised across c, where the crystal conducts best. That polarisation's ε₁ first rises through zero at 1.49 eV, but with an ε₂ of 15 that is too damped to count as a plasmon. The lowest zero that is sharp, or has little loss, is the plasmon at 23.20 eV.", "Up to 8 eV, the mean ε₂ of the transitions between bands has local peaks of 19 at 3.2 eV and 9.4 at 7.1 eV. For light polarised across c, the ε₂ of the transitions between bands is already over 1 at 0.3 eV, the lowest energy that is looked at, so no onset is given. A clear window, in which it stays under 1 just above the plasmon, is looked for only where the plasmon lies under 5 eV.", "At 633 nm, depending on the polarisation, it reflects 42% across c and 46% along c, a contrast of 3 points by the unrounded values.", "Between 0.5 and 5 eV, a small sphere of it in water absorbs with its most prominent peak at 2.15 eV, where its cross-section for each volume is 11 μm² per μm³ and ε is 3.5 + 9.7i for the polarisation that absorbs most. By 5 eV that cross-section has risen further, to 37. The sphere's plasmon needs ε₁ near −3.5 and a small ε₂.", "From 4.24 eV to 5.80 eV, ε₁ is negative for one polarisation and positive for another, and that is the widest of several such stretches. But to count as hyperbolic it has to be larger in size than ε₂ in both, and no such range is 0.05 eV wide. Within that stretch it comes nearest at 4.96 eV, where ε is 3.8 + 7.3i across c and −2.9 + 14i along c."]}, "run_times": {"this_property": ["r²SCAN single point with independent-particle optics (5 atoms, 1,125 k-points, 29 empty bands): 3.1 min on 4 vCPUs (AMD EPYC)."]}}